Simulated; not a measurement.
{"formula": "AgRhS2", "space_group": "R-3m", "property": "Seebeck coefficient against doping and temperature", "of": {"carriers": "electrons"}, "method": {"name": "Boltzmann equation at a constant relaxation time, on r²SCAN's bands with spin–orbit coupling", "program": "The DFT code and BoltzTraP2 26.3.1", "known_error": "In our tests on 18 doped crystals with gaps under 1 eV in r²SCAN, it missed 76 measured coefficients by 24 μV/K in the median, and nine in ten by under 100."}, "notes": ["BoltzTraP2 interpolated the bands from 433 k-points that symmetry leaves distinct, and misses further points near the edges by about 1 meV.", "Each mass is that of one parabolic band with as many electrons and the same conductivity or Seebeck coefficient. Those are of the electrons alone, and count the undoped crystal's own among them.", "The values without an axis are for grains of all orientations side by side.", "While one sign of carrier conducts, the coefficient depends on how the relaxation time changes with energy, and not on its length. The second set of values has scattering in proportion to the density of states, which in doped crystals missed measurements by more, nearly always falling short, and sometimes had the wrong sign.", "Doping only moves the Fermi level in the static crystal's bands, which is crude at 10²¹ per cm³. Phonon drag and polarons are left out, and whether the crystal can be so doped or so heated isn't calculated.", "The remaining notes are on the crystal's structure and ground state.", "r²SCAN puts Cu's and Ag's filled d levels too high, so such a compound's gap is typically 0.6 to 1.1 eV too narrow, and can close."], "caution": "Some of these results are doubtful; see the notes after them.", "structure": {"cell": {"a": 3.534, "c": 21.439}, "sites": [["Ag", "3a", 0, 0, 0], ["Rh", "3b", 0, 0, 0.5], ["S", "6c", 0, 0, 0.1107]], "relaxed_in": "r²SCAN", "starting_structure": "a calculated one from the Open Quantum Materials Database"}, "values": {"net_doping_per_cm3": [1e+18, 1e+19, 1e+20, 1e+21], "seebeck_coefficient_microvolt_per_K": {"300 K": [-503, -308, -132, -37], "600 K": [-597, -400, -211, -76], "900 K": [-448, -450, -266, -112]}, "seebeck_coefficient_with_scattering_by_density_of_states_microvolt_per_K": {"300 K": [-450, -257, -92, -12], "600 K": [-541, -344, -158, -26], "900 K": [-510, -393, -204, -47]}, "seebeck_coefficient_by_axis_microvolt_per_K": {"a": {"300 K": [-504, -308, -132, -37], "600 K": [-597, -401, -212, -77], "900 K": [-450, -452, -268, -115]}, "c": {"300 K": [-503, -307, -132, -37], "600 K": [-596, -399, -210, -74], "900 K": [-446, -448, -264, -108]}}, "conductivity_over_relaxation_time_1e18_per_ohm_m_s": {"300 K": [0.087, 0.87, 8.5, 70], "600 K": [0.082, 0.82, 8.0, 68], "900 K": [0.18, 0.79, 7.5, 65]}, "conductivity_over_relaxation_time_by_axis_1e18_per_ohm_m_s": {"a": {"300 K": [0.081, 0.81, 7.9, 66], "600 K": [0.077, 0.76, 7.5, 64], "900 K": [0.17, 0.74, 7.0, 62]}, "c": {"300 K": [0.1, 1.0, 9.7, 79], "600 K": [0.094, 0.94, 9.1, 77], "900 K": [0.21, 0.89, 8.5, 73]}}, "undoped_seebeck_coefficient_microvolt_per_K": {"600 K": -526, "900 K": -372}, "undoped_seebeck_coefficient_with_scattering_by_density_of_states_microvolt_per_K": {"600 K": -765, "900 K": -523}, "undoped_seebeck_coefficient_by_axis_microvolt_per_K": {"a": {"600 K": -540, "900 K": -373}, "c": {"600 K": -503, "900 K": -369}}, "undoped_conductivity_over_relaxation_time_1e18_per_ohm_m_s": {"600 K": 0.0045, "900 K": 0.15}, "undoped_conductivity_over_relaxation_time_by_axis_1e18_per_ohm_m_s": {"a": {"600 K": 0.0042, "900 K": 0.14}, "c": {"600 K": 0.0053, "900 K": 0.17}}, "undoped_carriers_of_each_sign_per_cm3": {"600 K": 4.5e+16, "900 K": 1.6e+18}, "fermi_level_above_the_conduction_band_bottom_eV": {"300 K": [-0.09, -0.02, 0.06, 0.29], "600 K": [-0.23, -0.11, 0.03, 0.28], "900 K": [-0.34, -0.21, -0.03, 0.26]}, "conductivity_mass_in_electron_masses": {"300 K": [0.32, 0.32, 0.33, 0.4], "600 K": [0.34, 0.34, 0.35, 0.41], "900 K": [0.37, 0.37, 0.37, 0.43]}, "seebeck_mass_in_electron_masses": {"300 K": [1.1, 1.1, 1.1, 1.2], "600 K": [1.1, 1.1, 1.1, 1.3], "900 K": [1.2, 1.2, 1.2, 1.4]}, "highest_power_factor_over_relaxation_time_1e10_W_per_m_K2_s": {"300 K": 15, "600 K": 42, "900 K": 83}, "doping_at_that_power_factor_per_cm3": {"300 K": 1e+20, "600 K": 3e+20, "900 K": 1e+21}, "seebeck_coefficient_at_that_power_factor_microvolt_per_K": {"300 K": -130, "600 K": -126, "900 K": -112}, "gap_of_these_bands_eV": 0.9}, "ground_state": {"method": "r²SCAN", "program": "dft", "energy_above_hull_meV_per_atom": 0, "magnetic_order": "none"}, "notes_on_the_results": {"notes": ["The undoped crystal's own electrons and holes change the coefficient by 10 μV/K or more up to 10¹⁸ per cm³ at 900 K, and the second set's often at heavier doping and lower temperature too. Those values hang on the gap, and on giving electrons and holes the same relaxation time. r²SCAN usually makes a gap too narrow. HSE06 gives these bands a gap of 1.64 eV.", "The bands have a gap of 0.90 eV, against a gap of 0.91 eV without spin–orbit coupling.", "Within 0.3 eV of their bottom, the conduction bands have minima at a point near k = (0, 0.3, 0.9) (6 valleys). Here k is in the reciprocal axes of the conventional cell. Valleys with a barrier of under 15 meV between them count as one.", "The undoped values hang on the gap, and the coefficient above all on the assumption that electrons and holes have the same relaxation time. At 600 K they hold only for a perfect crystal, since a real one's defects can outnumber so few carriers. At 300 K the gap is too wide for the sums to give them.", "The highest power factor is sought among the dopings of 10¹⁷ to 10²¹ per cm³ that give the coefficient the carriers' own sign, and leave the Fermi level within 0.5 eV of the gap. At 900 K it is still rising at one of those limits."]}, "run_times": {"this_property": ["r²SCAN+SOC single point with band energies (4 atoms, 196 k-points, bands at 66 k-points): 18 s on 4 vCPUs (AMD EPYC).", "r²SCAN+SOC single point with band energies, 2 runs (4 atoms, 196 k-points): 11 s (bands at 192 k-points) and 12 s (bands at 215 k-points) on 16 vCPUs (AMD EPYC).", "BoltzTraP2, band interpolation and Boltzmann transport (4 atoms, 5 bands, 433 irreducible k-points): 8 s on 4 vCPUs (Intel Xeon).", "BoltzTraP2, band interpolation and search for valleys (4 atoms, 5 bands, 433 irreducible k-points): 7 s on 4 vCPUs (Intel Xeon).", "Together these used 8.3 vCPU-minutes."]}}